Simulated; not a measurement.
{"formula": "SmOBr", "space_group": "P4/nmm", "property": "lattice thermal conductivity", "of": {"temperature_K": 600}, "method": {"name": "the phonons' Boltzmann equation with three-phonon, four-phonon and isotope scattering, and wave-like tunnelling between branches, on forces from r²SCAN+rVV10", "program": "Our DFT code, phono3py 4.13 and FourPhonon 1.3, with our own scripts for the force constants", "known_error": "In our test of r²SCAN+rVV10 near 300 K on 14 crystals of layers or chains, and none of molecules, it was typically a factor of 1.4 from the measured value, and mostly too high."}, "notes": ["The conductivity is a mean over directions, for the perfect lattice as it is at 0 K, whether or not that survives to this temperature.", "The force constants were fitted to the forces in 108 randomly displaced supercells, with Born charges found by perturbation theory in our DFT code with r²SCAN.", "Across weak bonds the value is the least sure: in three layered crystals, other random supercells moved it by 11 to 24%, and the ratio of the best direction to the worst by up to 37%.", "The strongest bonds set the cubic forces' share, which says little of a loosely held atom.", "The carriers' medians are weighted by the heat that each mode carries, and that of the free path needn't be the product of the other two. These medians follow whichever modes still carry the heat, so more scattering can raise them.", "The carriers' speed along a direction is only its part that way, and the figures that name no direction are of the mean.", "Branches are counted from the lowest at each wavevector.", "The phonons' mesh has 2,601 wavevectors, and a listed mode's share of the heat is that of all its equivalent wavevectors together. The modes nearest Γ also stand for the longer waves that the mesh misses, so their shares, and those of the lowest frequencies, depend on the mesh.", "Tunnelling between branches is in the conductivity, and is left out of the shares of the heat and of the medians.", "The 4f levels of Sm, which scatter phonons and hold heat in a real crystal, are left out.", "Wavevectors q are in the reciprocal axes of the conventional cell.", "Our tests of these vibrations against measurement had no crystal with a partly filled 4f shell in the core.", "The remaining notes are on the crystal's structure and ground state.", "Sm is calculated as trivalent, with its 4f electrons held in the core, so their moment and levels are left out. Its PAW file is pslibrary's, regenerated with an added f projector that was set by agreement with VASP.", "Sm's empty 4f level may really lie below the conduction band, and narrow the gap.", "The gap in r²SCAN+rVV10 is usually too narrow, unless a real 4f level lies inside it."], "structure": {"origin_choice": 2, "cell": {"a": 3.94, "c": 7.909}, "sites": [["Sm", "2c", 0.25, 0.25, 0.1479], ["O", "2a", 0.75, 0.25, 0], ["Br", "2c", 0.25, 0.25, 0.6531]], "relaxed_in": "r²SCAN+rVV10", "starting_structure": "a measured one from the Crystallography Open Database"}, "values": {"conductivity_W_per_m_K": 3.2, "conductivity_by_axis_W_per_m_K": {"a": 4.4, "b": 4.4, "c": 0.76}, "isotopically_pure_conductivity_W_per_m_K": 3.2, "conductivity_in_100_nm_grains_W_per_m_K": 2.8, "conductivity_by_axis_within_one_100_nm_grain_W_per_m_K": {"a": 3.8, "b": 3.8, "c": 0.69}, "frequency_below_which_heat_is_carried_in_100_nm_grains_cm-1": {"50%": 76, "90%": 428}, "percent_of_heat_by_the_lowest_three_branches_in_100_nm_grains": 57, "lattice_thermal_diffusivity_mm2_per_s": 1.6, "isochoric_heat_capacity_MJ_per_m3_K": 1.95, "heat_carriers": {"median_free_path_nm": 8.7, "median_speed_km_per_s": 2.6, "median_lifetime_ps": 3.3, "percent_of_heat_capacity_that_carries_half_the_heat": 4.7}, "heat_carriers_along_the_best_direction": {"median_speed_km_per_s": 2.1, "median_lifetime_ps": 3.3, "percent_of_heat_capacity_that_carries_half_the_heat": 3.0}, "heat_carriers_along_the_worst_direction": {"median_speed_km_per_s": 1.1, "median_lifetime_ps": 3.3, "percent_of_heat_capacity_that_carries_half_the_heat": 1.8}, "frequency_below_which_heat_is_carried_cm-1": {"50%": 69, "90%": 423}, "percent_of_heat_by_frequency_cm-1": {"0 to 50": 30, "50 to 100": 36, "100 to 150": 10, "150 to 200": 3, "200 to 250": 0, "250 to 300": 0, "300 to 350": 0, "350 to 400": 7, "400 to 450": 9, "450 to 500": 3, "over 500": 3}, "percent_of_heat_by_branch": {"1": 21, "2": 21, "3": 20, "4": 3, "5": 2, "6": 1, "7 to 18": 32}, "modes_that_carry_the_most_heat": [{"branch": 3, "at": "q = (1/17, 0, 0)", "equivalent_wavevectors": 4, "frequency_cm-1": 23, "speed_km_per_s": 4.6, "lifetime_ps": 38, "percent_of_heat": 2.9}, {"branch": 2, "at": "q = (1/17, 1/17, 0)", "equivalent_wavevectors": 4, "frequency_cm-1": 20, "speed_km_per_s": 2.8, "lifetime_ps": 61, "percent_of_heat": 1.4}, {"branch": 3, "at": "q = (1/17, 0, 1/9)", "equivalent_wavevectors": 8, "frequency_cm-1": 27, "speed_km_per_s": 4.2, "lifetime_ps": 13, "percent_of_heat": 1.4}, {"branch": 2, "at": "q = (1/17, 0, 0)", "equivalent_wavevectors": 4, "frequency_cm-1": 14, "speed_km_per_s": 2.9, "lifetime_ps": 34, "percent_of_heat": 1.0}, {"branch": 3, "at": "q = (2/17, 1/17, 1/9)", "equivalent_wavevectors": 16, "frequency_cm-1": 52, "speed_km_per_s": 3.9, "lifetime_ps": 7.0, "percent_of_heat": 1.0}, {"branch": 2, "at": "q = (1/17, 1/17, 1/9)", "equivalent_wavevectors": 8, "frequency_cm-1": 22, "speed_km_per_s": 2.7, "lifetime_ps": 24, "percent_of_heat": 0.9}, {"branch": 2, "at": "q = (2/17, 1/17, 1/9)", "equivalent_wavevectors": 16, "frequency_cm-1": 33, "speed_km_per_s": 2.7, "lifetime_ps": 14, "percent_of_heat": 0.9}, {"branch": 3, "at": "q = (2/17, 0, 1/9)", "equivalent_wavevectors": 8, "frequency_cm-1": 47, "speed_km_per_s": 4.2, "lifetime_ps": 10, "percent_of_heat": 0.8}], "heat_capacity_weighted_anharmonic_linewidth_percent_of_frequency": 3.3, "cubic_forces_at_classical_thermal_displacements_percent_of_harmonic": 20, "four_phonon_percent_of_heat_carrying_phonons_scattering": 14, "tunnelling_percent_of_conductivity": 5}, "ground_state": {"method": "r²SCAN+rVV10", "program": "our DFT code", "energy_above_hull_meV_per_atom": 0, "magnetic_order_without_4f_moments": "none"}, "notes_on_the_results": {"notes": ["The conductivity would be 23% higher without four-phonon scattering, and 7% lower in the relaxation-time approximation.", "Our own correction for the longest sound waves, which phono3py's mesh samples poorly, gives 4% of the conductivity.", "The grains' walls are taken to scatter every phonon. The conductivity in grains includes 0.16 W/(m K) of tunnelling, which was calculated again with the walls' scattering added to the modes' widths. The values by axis within one grain include tunnelling.", "Tunnelling isn't calculated again for the mean values without four-phonon scattering and with one isotope of each element, but is held at 0.16 W/(m K).", "By the fitted force constants, the lowest optical mode at Γ is 87 cm⁻¹, moving the atoms mostly perpendicular to c, with 67% of its kinetic energy on Br and 31% on Sm; and the lowest mode of the waves that double the cell, at Z, is 27 cm⁻¹, moving the atoms mostly along c, with 70% of its kinetic energy on Sm and 23% on Br. Under 40 cm⁻¹ the fit can be off by tens of cm⁻¹, and can hide a weak instability. A mode can be low because its atoms are heavy, so these shares needn't show which atom is held most loosely.", "A separate calculation of its harmonic spectrum, by frozen waves, found no imaginary mode at its own wavevectors."]}, "run_times": {"this_property": ["Drawing of randomly displaced supercells: 1 s on 4 vCPUs (Intel Xeon).", "Our DFT code, r²SCAN+rVV10 single point, 110 runs: from 9 s (18 atoms, 12 k-points) to 23 s (30 atoms, 8 k-points) on 4 vCPUs (AMD EPYC), summing to 28 min.", "Our DFT code, r²SCAN+rVV10 single point, 2 runs (30 atoms, 10 k-points): 8 s each on 16 vCPUs (AMD EPYC).", "Our DFT code, r²SCAN DFPT permittivity and Born charges with their ground state (6 atoms, 64 k-points, 64-point k-mesh for the field's response in a reduced basis, 448-point k-mesh for the sum of the electric susceptibility): 60 s on 4 vCPUs (AMD EPYC).", "phono3py and FourPhonon, phonon Boltzmann transport with three-phonon scattering and randomly sampled four-phonon processes, after a fit of force constants to given forces (6 atoms, 2,601 three-phonon q-points): 3.5 min on 16 vCPUs (AMD EPYC).", "Together these used 2.9 vCPU-hours."]}}